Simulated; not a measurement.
{"formula": "Ag3InGa2Se6", "space_group": "I-4", "property": "relaxed structure and formation energy", "method": {"name": "r²SCAN+rVV10", "program": "dft", "known_error": "On compounds with a large volume per atom in our tests, it missed measured formation enthalpies by 0.06 eV per atom and volumes by 1.7% on average. Its competing phases and elements may have used any of our builds. Put on one zero, their energies agreed within 0.13 meV per atom in nine of ten, but about one magnetic run in fifty ended in another state."}, "notes": ["A learned potential took the relaxation's first steps, and DFT finished it. No distortion of lower symmetry was looked for, except any that an order of spins or orbitals brings, so the crystal may be unstable against one.", "The hull is built from a list of measured and predicted phases of these elements, in the same method. Most of those were relaxed by a learned potential and then loosely by DFT, which in a few left the potential's cell as it was.", "In our tests the cohesive energies of 22 transition metals missed by 0.4 eV per atom on average, and a compound carries its elements' errors in proportion.", "A label such as Ag1 counts that element's sites, in the structure's order.", "The formation energy is relative to fcc Ag, fcc In, α-Ga and trigonal Se.", "Our list of phases has no other structure of this formula, so none was compared.", "The relaxed crystal is itself among the listed phases, one from the Materials Project.", "r²SCAN+rVV10 puts Cu's and Ag's filled d levels too high, so such a compound's gap is typically 0.6 to 1.1 eV too narrow, and can close."], "caution": "Some of these results are doubtful; see the notes after them.", "values": {"formation_energy_eV_per_atom": -0.508, "energy_above_hull_meV_per_atom": 1, "cohesive_energy_eV_per_atom": 3.38, "band_gap_eV": 0.68, "gap_is_direct": true, "least_direct_gap_eV": 0.68, "density_g_per_cm3": 5.71, "volume_Å3_per_atom": 25.49, "magnetic_order": "none", "dimensions_of_bonding": 3, "is_polar": false, "nearest_neighbours_Å": {"Ga–Se": 2.41, "In–Se": 2.59, "Ag–Se": 2.62}, "neighbours": {"Ag1, Ag2, Ag3 and Ag4": "4 Se at 2.62 to 2.65 Å [AgSe₄ tetrahedron, angles 104 to 119°]", "In": "4 Se at 2.59 Å [InSe₄ tetrahedron]", "Ga1, Ga2 and Ga3": "4 Se at 2.41 to 2.42 Å [GaSe₄ tetrahedron]", "Se1": "2 Ga at 2.42 Å and 2 Ag at 2.63 and 2.64 Å", "Se2 and Se3": "1 Ga at 2.41 Å, 1 In at 2.59 Å and 2 Ag at 2.62 to 2.65 Å"}, "lowest_mixture_of_other_formulas": [{"formula": "AgGaSe2", "space_group": "I-42d", "share_of_atoms": 0.667, "formation_energy_eV_per_atom": -0.515, "structure_is_from": "the Materials Project"}, {"formula": "AgInSe2", "space_group": "I-42d", "share_of_atoms": 0.333, "formation_energy_eV_per_atom": -0.499, "structure_is_from": "the Materials Project"}], "energy_above_that_mixture_meV_per_atom": 1}, "structure": {"cell": {"a": 6.027, "c": 33.686}, "sites": [["Ag", "2a", 0, 0, 0], ["Ag", "2c", 0, 0.5, 0.25], ["Ag", "4e", 0, 0, 0.3364], ["Ag", "4f", 0, 0.5, 0.5798], ["In", "4e", 0, 0, 0.166], ["Ga", "2b", 0, 0, 0.5], ["Ga", "2d", 0, 0.5, 0.75], ["Ga", "4f", 0, 0.5, 0.0804], ["Se", "8g", 0.2189, 0.2512, 0.46], ["Se", "8g", 0.229, 0.2606, 0.1204], ["Se", "8g", 0.2341, 0.2666, 0.7904]], "relaxed_in": "r²SCAN+rVV10", "before_relaxation": {"source": "a calculated one from the Materials Project", "space_group": "I-4", "cell": {"a": 6.107, "c": 34.63}, "sites": [["Ag", "2a", 0, 0, 0], ["Ag", "2c", 0, 0.5, 0.25], ["Ag", "4e", 0, 0, 0.3338], ["Ag", "4f", 0, 0.5, 0.582], ["In", "4e", 0, 0, 0.1663], ["Ga", "2b", 0, 0, 0.5], ["Ga", "2d", 0, 0.5, 0.75], ["Ga", "4f", 0, 0.5, 0.0811], ["Se", "8g", 0.221, 0.2501, 0.4594], ["Se", "8g", 0.2308, 0.2635, 0.1218], ["Se", "8g", 0.2338, 0.2642, 0.7898]]}}, "notes_on_the_results": {"notes": ["With a gap as narrow as this crystal's, r²SCAN+rVV10 can put the wrong valley lowest, as it does in Ge.", "Through its 4 Se, Ag1 shares corners with 4 Ag (Ag–Se–Ag 100°) and 8 Ga. Through their 4 Se, Ag2 and Ag3 each share corners with 4 Ag (Ag–Se–Ag 103 to 105°), 4 In and 4 Ga. Through its 4 Se, Ag4 shares corners with 4 Ag (Ag–Se–Ag 100 to 103°), 2 In and 6 Ga. Through its 4 Se, In shares corners with 8 Ag and 4 Ga. Through its 4 Se, Ga1 shares corners with 8 Ag and 4 Ga (Ga–Se–Ga 114°). Through its 4 Se, Ga2 shares corners with 8 Ag and 4 In. Through its 4 Se, Ga3 shares corners with 8 Ag, 2 In and 2 Ga (Ga–Se–Ga 114°).", "No moments survive from a start with parallel spins.", "The band gap is direct, at Γ."]}, "run_times": {"relaxation_and_ground_state": ["The learned potential PET-MAD, first guess at the structure, which DFT may not use (24 atoms): 15 s on 4 vCPUs (AMD EPYC).", "r²SCAN+rVV10 single point, 2 runs (24 atoms): 17 s (72 k-points) and 27 s (25 k-points, spin-polarised) on 16 vCPUs (AMD EPYC).", "r²SCAN+rVV10 relaxation (24 atoms, 49 k-points, 5 steps): 38 s on 16 vCPUs (AMD EPYC).", "r²SCAN+rVV10 single point with band energies, 2 runs (24 atoms, 49 k-points): 24 s (bands at 3 k-points) and 50 s (bands at 44 k-points) on 16 vCPUs (AMD EPYC).", "Together these used 43 vCPU-minutes."]}}